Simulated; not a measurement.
{"formula": "KNa2MnS4", "space_group": "I-42m", "property": "magnetocrystalline anisotropy and orbital moments", "method": {"name": "r²SCAN with spin–orbit coupling, in the projected form, by second variation", "program": "dft", "known_error": "Our tests hardly cover such a crystal, and so don't give its error. r²SCAN has no unique form for spins that can tilt. On 60 random magnets with small cells, in the DFT code but with older PAW data and coarser k-meshes, the spin–orbit part in its multicollinear form, which we trust less, differed from the projected form's by a median of 21%, and had the other sign for 6. In the projected form, second variation came within 10% of self-consistent runs for 56 of the 58 of those that had both."}, "notes": ["In the calculated order, spins are opposed in all of the Mn–Mn pairs at 6.38 Å and in none at 7.04 Å. The real crystal's pattern can be another.", "The anisotropy is for 0 K, and includes the dipolar energy. We haven't tested the orbital moments against measurements.", "The remaining notes are on the crystal's structure and ground state.", "Without a U, the gap in r²SCAN+rVV10 of a compound with moments on an open d shell can be several times too narrow.", "r²SCAN+rVV10 can choose the wrong magnetic order, or give one to a crystal that really has none."], "caution": "Some of these results are doubtful; see the notes after them.", "structure": {"cell": {"a": 7.037, "c": 7.976}, "sites": [["K", "2a", 0, 0, 0], ["Na", "4d", 0, 0.5, 0.25], ["Mn", "2b", 0, 0, 0.5], ["S", "8i", 0.1759, 0.1759, 0.3527]], "relaxed_in": "r²SCAN+rVV10", "starting_structure": "a calculated one from the Alexandria database"}, "values": {"anisotropy_constant_MJ_per_m3": -0.0016, "anisotropy_energy_meV_per_magnetic_atom": -0.002, "easy_plane_at_right_angles_to": "c", "direction_is_clear_of_the_known_error": false, "orbital_moments_μB": {"spins along c": {"Mn": -0.005}, "spins along a": {"Mn": -0.008}}}, "ground_state": {"method": "r²SCAN+rVV10", "program": "dft", "energy_above_hull_meV_per_atom": 127, "magnetic_order": "antiferromagnetic"}, "notes_on_the_results": {"notes": ["These values may be far off, even in sign, since it is an insulator whose Mn has 2 of one spin's d orbitals, and none of the other's, over 80% full.", "Spin–orbit coupling is added to the collinear state by second variation. In r²SCAN the spin moments within atomic spheres are Mn ±1.88 μB. Without spin–orbit coupling, and on a rough k-mesh, the gap is about 1.2 eV.", "The spins come out lying in the plane at right angles to c. Along c they cost 0.0020 meV per magnetic atom more, so K = −0.0016 MJ/m³. K is less than semilocal functionals usually miss by in an insulator, so which direction is easier isn't settled.", "In meV per magnetic atom, the energy along a less that along c is made of −0.0009 from spin–orbit coupling in second variation and −0.0011 from the dipolar fields between the atoms (without a sample's shape). Half the change in each element's spin–orbit energy is K +0.0001, Na +0.0000, Mn −0.0058, S +0.0048. That splits what two elements cause together equally between them, and would add up to the first part if second order were exact.", "Orbital moments are means over a site's atoms, projected on orthogonalised (Löwdin) atomic orbitals, in second variation, and positive where parallel to the atom's spin.", "The elements' parts nearly cancel, so second variation may be far off a self-consistent result.", "The dipolar part is summed over the spin density of the run without spin–orbit coupling. It leaves out each atom's field on itself, taking an atom to be all the points that lie nearest to it. With touching spheres as the atoms, it would be −0.0005 meV per magnetic atom, in place of −0.0011.", "In its projected form, r²SCAN sees the spin density only along the direction that is being tested, so a tilt of the spins away from that direction has no exchange field.", "The finest k-mesh has 256 points, with a smearing of 0.05 eV. The directions are compared by their free energies at that smearing. The PAW data and the cutoff, of 528 eV, are the defaults of the DFT code."]}, "run_times": {"this_property": ["r²SCAN single point (16 atoms, 32 k-points, spin-polarised): 24 s on 4 vCPUs (Intel Xeon).", "NumPy and SciPy, dipolar sum over the spin density: 16 s on 4 vCPUs (Intel Xeon).", "r²SCAN single point with force-theorem magnetic anisotropy, continued from the converged state, 2 runs (16 atoms, 32 k-points, spin-polarised): 99 s and 4.2 min (256-point k-mesh for the non-self-consistent bands) on 4 vCPUs (Intel Xeon).", "Together these used 26 vCPU-minutes."]}}